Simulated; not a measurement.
{"formula": "TmCr4Al8", "space_group": "I4/mmm", "property": "magnetic moments under pressure", "method": {"name": "r²SCAN, from cells of slightly less and more volume with the shape and atoms relaxed, at 0 K", "program": "our DFT code", "known_error": "In our tests of r²SCAN on three strongly magnetic metals, the net moment's fall with pressure was within 12% of the measured one in two of them, but three times too small in YFe₂, and in 29 crystals whose d ln m/d ln V was 1 or more, another meta-GGA found no magnetic order in half, and typically differed by a factor of two in the rest; none of those tests used our PAW files with 4f in the core."}, "notes": ["The remaining notes are on the crystal's structure and ground state.", "Tm is calculated as trivalent, with its 4f electrons held in the core, so their moment and levels are left out. Its PAW file is pslibrary's, regenerated with an added f projector that was set by agreement with VASP.", "r²SCAN puts the magnetic metals Cr, Fe and Co too low in energy beside many of their compounds, so one that has been made can seem unstable, most of all where that element is among its competing phases.", "r²SCAN can give a metal moments that are too large, or that the real one lacks, and can choose the wrong order."], "values": {"log_moment_slope_with_log_volume": 1.04, "hydrostatic_bulk_modulus_GPa": 97.8}, "structure": {"cell": {"a": 8.976, "c": 5.179}, "sites": [["Tm", "2a", 0, 0, 0], ["Cr", "8f", 0.25, 0.25, 0.25], ["Al", "8i", 0.3479, 0, 0], ["Al", "8j", 0.2754, 0.5, 0]], "relaxed_in": "r²SCAN", "starting_structure": "a calculated one from the Materials Project"}, "ground_state": {"method": "r²SCAN", "program": "our DFT code", "energy_above_hull_meV_per_atom": 2, "magnetic_order_without_4f_moments": "antiferromagnetic"}, "notes_on_the_results": {"notes": ["With 2% less and more volume (steps of 0.02 in ln V), and the shape and atoms relaxed, in the same magnetic order, the pressure changes by +2.04 and −1.88 GPa, which is a bulk modulus of 97.8 GPa. Each 1% of volume changes a by 0.31% and c by 0.38%.", "The integral of the spin density's size, which is 1.13 μB per atom, changes by −2.13% when squeezed and by +2.02% when stretched, so d ln m/d ln V is 1.04."]}, "run_times": {"this_property": ["Our DFT code, r²SCAN relaxation in a fixed cell, 5 runs (26 atoms, 250 k-points, spin-polarised): from 31 s (1 step) to 71 s (3 steps) on 16 vCPUs (AMD EPYC), summing to 4.0 min."]}}